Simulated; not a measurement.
{"film": "amorphous In₂O₃ (in cells of 150 atoms)", "defect": "an oxygen vacancy", "series": "Oxygen vacancies in amorphous In₂O₃ (in cells of 150 atoms), from site to site", "method": "Plane-wave PAW DFT in our DFT code, at the one k-point (¼, ¼, ¼) and at the film's own fixed lattice. r²SCAN found the structures, with the middle of a smooth cutoff at 330 eV in the searches and then at 540 eV. HSE06, DD-PBE0 and HISS are single points at those structures, at 510 eV. DD-PBE0 has 1/ε∞ = 0.238 of exact exchange, by the film's calculated ε∞, and HISS is a double range-separated hybrid. An even number of electrons was relaxed without spin, and then tested for a lower magnetic state in r²SCAN, but in the hybrids only at saddles with a narrow gap. \"HSE06, relaxed\" is no single point, but has each structure converged again in HSE06. At each charge DFT relaxed starting structures about the site, and for a full shell that stayed there a learned potential proposed more. The lowest form at the site was taken, which needn't be the lowest in the cell. Where hops were searched, it then settled, step by step, into any lower minimum that it reaches with its electrons kept, either over less than 0.2 eV or, if that minimum is no hop away, by a way no higher than its lowest hop. Values are for the settled form unless they say otherwise. A vacancy lies at that O site of the perfect film which is left over when all O are matched to those by the least movement, so it can move while trapped electrons stay on some of the same metals. An ionised one often settles at another site, and its main level then includes that move. Annealing, which wasn't done, would let an ionised one find lower sites and the glass close up further about it, and so raise its levels. Where no other start held two electrons, some moved metals or an O by 1 to 3 Å to make room for them, and how fast such a form arises is unknown. A formation energy has the Fermi level at the conduction edge, counts O from ½O₂ and H from ½H₂ at rest, and has Kumagai and Oba's correction for a charge's images. A level (q/q′) is the Fermi level at which those charges tie. Levels are counted from the same method's conduction edge in the perfect cell, with its atoms at rest, so a negative one is in the gap and a positive one in the band. That edge is at Γ, from a 2×2×2 mesh. Electrons that spread over more than a quarter of the atoms are the band's, and give no value. Atoms' shares and charges, lengths and harmonic wavenumbers are r²SCAN's. A free energy adds the ideal gas and three modes for each atom that comes or goes, and no other change in the film's vibrations or edges. To see whether the glass itself had relaxed, each full shell's form was undone, with any missing O put back in the best of up to 25 holes. A form one hop away wasn't, and may include such a gain. It's the end of one of the lowest few hops, and others may end lower. A metal counts as bonded to O and to H within 2.65 and 2.45 Å for In. A bond to O is broken or made if it passes that by 0.15 Å on both sides. Coordinates are in Å from the O, the vacant site, the H or the middle of two H.", "film's_making": "The film is modelled by 6 cubic and periodic cells of 150 atoms, with no surface and no hydrogen of their own. They're fully oxidised (In at +3), so no cation dopes them, and they have no carriers. A learned potential cooled each from a melt, at 30 K/ps from 1,900 to 700 K, at no pressure. 6 more of this film's cells were dropped for beginning to crystallise. r²SCAN relaxed the cells to zero pressure, though a cube keeps a shear stress, mostly of 1 to 2 GPa, and aged them: it put a vacancy (neutral, and +2) or a proton at each O, or a hydride beside each metal atom, relaxed, undid that and relaxed again, and kept forms that were over 0.04 eV lower with no O–O or metal–metal bond. A wider search can still find lower ones. A sputtered or ALD film isn't made so, and its structure may differ.", "known_errors": "A random sample of defects was repeated, across some tens of amorphous oxides of In or Sn with various other cations. At the same structures, 34 r²SCAN levels differed in VASP by 0.03 eV, and 70 formation energies by 0.05 (root mean squares; 2 and 4% of the gap). From each method's conduction edge, 136 levels lay on average 0.53 eV higher in r²SCAN than in the RPA with G₀W₀'s edge, and 0.38 higher in HSE06 (20 and 14% of G₀W₀'s gap). DD-PBE0's and HISS's differed from the RPA's by 2 and 4% of it (root mean squares), though their gaps are 19 and 23% wider. None of those was a one-electron level, or that of a hydroxyl's own search. The following tests are of the same methods in amorphous In–Ga–Zn oxides, and not in this film. At 34 sites r²SCAN's search was repeated with twice the effort and another seed. Of their 60 forms, 49 kept their energy within 0.05 eV. Seven came out lower, by up to 0.4 eV (about 30% of r²SCAN's gap), and four higher, by up to 0.75. Forms in five compositions were relaxed again in cells eight times as large, in r²SCAN at the lower cutoff and with no new search. Some bare vacancies then gave their electrons to the band, and fell by 0.4 to 1.5 eV (30% of r²SCAN's gap or more), so the small cell can hold forms that a film wouldn't. They were all three neutral ones whose filled level lay within 0.3 eV of the conduction edge, three of 13 from there to 0.7, and seven of nine at +1 within 0.6, but none of 13 deeper forms. With electrons kept at the defect, 39 levels moved by 0.05 eV (root mean square; 4% of that gap), and 81 formation energies by 0.06, but 20 others, in which more than five atoms move over 0.5 Å, by 0.18 (15%). Where the ionised vacancy barely stays at its site, how far it settles depends on the search. ", "lab_check": "Nothing that this method gives for defects in this film has been checked against measurements. Against six measured amorphous oxides with Sn or Mg, HSE06's gaps were on average 31% too narrow, and HISS's and DD-PBE0's 12 and 15% off (root mean squares). What follows is of the same method in oxides of In, Ga and Zn alone. We found no measured thermodynamic level or formation energy of this defect in an amorphous film, so those and their trends with composition are unchecked. In crystalline ZnO, each method makes the vacancy deep, with no stable +1 charge, as is observed. Its filled level's depth there was 32% (1.0 eV) less than its absorption peak's energy in HSE06, which misses our bar of 0.8 eV, and 9 to 11% less in DD-PBE0 and HISS. With no bar set, 53 neutral vacancies' filled levels in amorphous InGaZnO₄ were compared with the mean optical depths of states in two sorts of transistor, which were put down to vacancies only by comparison with DFT. On average HSE06's were 17 and 31% too shallow, DD-PBE0's 36 and 13% too deep, and HISS's within 15%. HSE06's gap of amorphous InGaZnO₄ is 21% under measured ones, and DD-PBE0's and HISS's are 8 to 9% over.", "cell": {"atoms": "In60 O90", "side_Å": 12.55, "film's_density_g/cm³": 7.01}, "site": "cell 6, site 109 (In4), an O that was chosen at random, apart from its cell's others", "that_O_in_the_perfect_film": {"its_metals_(and_how_many_O_each_has)": "In at 2.20 Å (6 O), In at 2.22 Å (6 O), In at 2.23 Å (6 O), In at 2.26 Å (6 O)", "Bader_charge_e": -1.29, "electron's_potential_energy_over_the_mean_at_O_eV": 0.08, "atoms_within_3.5_Å_xyz": "O 0.00 0.00 0.00; In 0.64 -0.63 2.01; In -2.09 -0.49 0.58; In 1.26 -1.48 -1.09; In -0.04 2.23 -0.30; O -2.16 1.73 -0.08; O 1.40 -2.31 0.95; O 0.25 -0.76 -2.90; O -1.23 -1.96 1.94; O 2.51 0.42 1.63; O -0.62 0.88 2.86; O -2.76 -0.52 -1.52; O -0.45 -3.00 -1.09; O 1.95 2.43 -0.99; O -0.64 2.42 -2.38"}, "cell's_gap_eV": {"r²SCAN": 0.96, "HSE06": 1.88, "DD-PBE0": 2.46, "HISS": 2.8, "HSE06, relaxed": 1.97}, "calculated_static_permittivity_in_the_correction": 16.6, "charges": [{"charge": "+2", "starting_structures": "28", "has_settled_at_another_O_site": {"its_metals_(and_how_many_O_each_has)": "In at 2.11 Å (5 O), In at 2.15 Å (6 O), In at 2.19 Å (6 O)", "Bader_charge_e": -1.29, "electron's_potential_energy_over_the_mean_at_O_eV": 0.6}, "from_the_chosen_site_Å": 3.06, "film's_change": {"furthest_move": "O by 3.10 Å", "move_over_0.5_Å": "2 O", "bonds_broken": "4 In–O", "bonds_made": "5 In–O"}, "atoms_within_3.5_Å_xyz": "O 1.31 1.35 -1.21; In 1.34 -1.52 -0.98; In 0.59 -0.25 2.28; O -0.93 1.18 1.85; In 0.53 2.34 0.37; O 1.33 -1.83 1.06; O 2.13 0.96 1.47; O -2.65 -0.45 -0.79; O -0.56 -2.73 -0.88; In -2.66 -0.16 1.34; O -1.28 -1.54 2.34; O 0.56 -0.95 -2.89; In -1.52 -1.38 -2.33; O -1.37 2.77 -0.31; In 0.48 1.30 -3.15; O 3.21 -0.59 -1.24; O -1.63 0.83 -2.98", "formation_energy_eV": {"r²SCAN": 1.34, "HSE06": 1.33, "DD-PBE0": 1.85, "HISS": 2.4, "HSE06, relaxed": 1.37}, "of_which_the_images'_correction_in_r²SCAN_eV": 0.3, "a_lower_form_one_hop_away": {"hop": "the vacancy moves", "barrier_in_r²SCAN_eV": 0.27, "formation_energy_eV": {"r²SCAN": 0.72, "HSE06": 0.71, "DD-PBE0": 1.23, "HISS": 1.7, "HSE06, relaxed": 0.78}}, "formation_energy_at_the_chosen_site,_before_it_settles_eV": {"r²SCAN": 1.77, "HSE06": 1.78, "DD-PBE0": 2.31, "HISS": 2.86, "HSE06, relaxed": 1.84}, "to_add_for_a_free_energy_eV": {"for its O, against 0.2 bar of O₂": {"100 °C": -0.38}}}, {"charge": "+1", "starting_structures": "1, of which 1 gave electrons to the conduction band", "no_form": "r²SCAN found none here, and the hybrids weren't tried."}, {"charge": "0", "starting_structures": "53, of which 48 gave electrons to the conduction band and 5 went to another place or bonding", "no_form": "r²SCAN found none here, and the hybrids weren't tried."}], "level_(+2/0)_from_the_conduction_edge_eV": "None was found: in r²SCAN no starting structure held further electrons at the defect while that stayed at its site, so there it's a shallow donor.", "note_on_the_runs": "A run of rough relaxations has up to four, with the time of all and the steps of the longest.", "run_times": ["rough r²SCAN relaxations of a search, in our DFT code, 33 runs (149 to 150 atoms): 82 to 1,533 s each on 4 vCPUs (AMD EPYC, Intel Xeon).", "relaxations with a learned potential, and not DFT (149 atoms): 3 s on one shared H100.", "r²SCAN relaxation and single point, in our DFT code, 3 runs (149 to 150 atoms): 169 to 488 s each on 8 vCPUs (AMD EPYC, Intel Xeon).", "single points in HSE06, DD-PBE0, HISS, with the search for lower states, in our DFT code, 2 runs (149 atoms): 479 to 528 s each on 16 vCPUs (AMD EPYC).", "HSE06 relaxation and single point, in our DFT code, 2 runs (149 atoms): 300 to 373 s each on 16 vCPUs (AMD EPYC).", "the molecule O₂ in each method, in our DFT code (2 atoms): 202 s on 8 vCPUs (AMD EPYC).", "r²SCAN force constants by finite differences, in our DFT code (150 atoms): 248 s on 8 vCPUs (Intel Xeon).", "single points in HSE06, DD-PBE0, HISS, with the search for lower states, in our DFT code (150 atoms): 49 s on one H100.", "HSE06 relaxation and single point, in our DFT code (150 atoms): 26 s on one H100.", "single points in r²SCAN, HSE06, DD-PBE0, HISS, with the search for lower states, in our DFT code (150 atoms): 2,131 s on 32 vCPUs (AMD EPYC).", "single points in HSE06, with the search for lower states, in our DFT code (150 atoms): 726 s on 32 vCPUs (AMD EPYC)."]}